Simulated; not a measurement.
{"formula": "Rb2Li2SiO4", "space_group": "P-1", "property": "infrared spectrum", "method": {"name": "r²SCAN, from the harmonic vibrations at Γ and the Born charges", "program": "dft", "known_error": "In our tests of r²SCAN on 200 measured infrared and Raman lines of 41 crystals, half of the frequencies were within 1.6% and nine in ten within 7%, soft ones worst, but no intensity was compared with a measurement."}, "notes": ["By symmetry, the optical modes are 27Ag, seen in Raman spectra alone; and 24Au, seen in infrared spectra alone.", "Only a few kinds of bond are examined in naming a mode's motion, so it may also stretch others.", "The lines are at their harmonic, transverse frequencies. Stability away from Γ wasn't calculated. Intensities are areas, averaged over directions and for a mole of the formula as it's written. A relative one has the largest as 100, and is null where symmetry forbids the line. Only the main shares of the kinetic energy are given.", "The remaining notes are on the crystal's structure and ground state.", "The gap in r²SCAN is typically 20 to 30% too narrow, by our tests."], "caution": "Some of these results are doubtful; see the notes after them.", "values": {"infrared_active_lines": 24, "strongest_line_cm-1": 814, "its_intensity_km_per_mol": 611, "total_intensity_km_per_mol": 4049, "highest_polar_longitudinal_frequency_cm-1": 996, "lines": [{"frequency_cm-1": 62, "symmetry": "Ag", "relative_intensity": null, "raman_active": true, "kinetic_energy": "Rb 98%"}, {"frequency_cm-1": 64, "symmetry": "Ag", "relative_intensity": null, "raman_active": true, "kinetic_energy": "Rb 92%"}, {"frequency_cm-1": 66, "symmetry": "Au", "relative_intensity": 4, "raman_active": false, "kinetic_energy": "Rb 88%"}, {"frequency_cm-1": 74, "symmetry": "Ag", "relative_intensity": null, "raman_active": true, "kinetic_energy": "Rb 99%"}, {"frequency_cm-1": 82, "symmetry": "Au", "relative_intensity": 8, "raman_active": false, "kinetic_energy": "Rb 67%, O 22%"}, {"frequency_cm-1": 83, "symmetry": "Ag", "relative_intensity": null, "raman_active": true, "kinetic_energy": "Rb 97%"}, {"frequency_cm-1": 94, "symmetry": "Au", "relative_intensity": 4, "raman_active": false, "kinetic_energy": "Rb 86%"}, {"frequency_cm-1": 107, "symmetry": "Ag", "relative_intensity": null, "raman_active": true, "kinetic_energy": "Rb 87%"}, {"frequency_cm-1": 111, "symmetry": "Au", "relative_intensity": 12, "raman_active": false, "kinetic_energy": "Rb 56%, O 30%"}, {"frequency_cm-1": 117, "symmetry": "Au", "relative_intensity": 14, "raman_active": false, "kinetic_energy": "Rb 47%, O 35%"}, {"frequency_cm-1": 128, "symmetry": "Ag", "relative_intensity": null, "raman_active": true, "kinetic_energy": "Rb 66%, O 24%"}, {"frequency_cm-1": 132, "symmetry": "Au", "relative_intensity": 10, "raman_active": false, "kinetic_energy": "Rb 53%, O 34%"}, {"frequency_cm-1": 137, "symmetry": "Ag", "relative_intensity": null, "raman_active": true, "kinetic_energy": "O 75%, Si 16%"}, {"frequency_cm-1": 157, "symmetry": "Ag", "relative_intensity": null, "raman_active": true, "kinetic_energy": "O 49%, Rb 39%"}, {"frequency_cm-1": 191, "symmetry": "Ag", "relative_intensity": null, "raman_active": true, "kinetic_energy": "O 65%, Si 23%", "motion": "shifts SiO₄ groups"}, {"frequency_cm-1": 192, "symmetry": "Au", "relative_intensity": 3, "raman_active": false, "kinetic_energy": "O 88%", "motion": "turns SiO₄ groups"}, {"frequency_cm-1": 204, "symmetry": "Ag", "relative_intensity": null, "raman_active": true, "kinetic_energy": "O 79%", "motion": "turns SiO₄ groups"}, {"frequency_cm-1": 209, "symmetry": "Au", "relative_intensity": 2, "raman_active": false, "kinetic_energy": "O 93%", "motion": "turns SiO₄ groups"}, {"frequency_cm-1": 214, "symmetry": "Ag", "relative_intensity": null, "raman_active": true, "kinetic_energy": "O 89%", "motion": "turns SiO₄ groups"}, {"frequency_cm-1": 231, "symmetry": "Au", "relative_intensity": 4, "raman_active": false, "kinetic_energy": "O 89%", "motion": "turns SiO₄ groups"}, {"frequency_cm-1": 261, "symmetry": "Ag", "relative_intensity": null, "raman_active": true, "kinetic_energy": "O 70%, Si 15%"}, {"frequency_cm-1": 329, "symmetry": "Au", "relative_intensity": 25, "raman_active": false, "kinetic_energy": "Li 82%"}, {"frequency_cm-1": 332, "symmetry": "Ag", "relative_intensity": null, "raman_active": true, "kinetic_energy": "Li 81%"}, {"frequency_cm-1": 353, "symmetry": "Ag", "relative_intensity": null, "raman_active": true, "kinetic_energy": "O 94%", "motion": "bends SiO₄ groups"}, {"frequency_cm-1": 372, "symmetry": "Au", "relative_intensity": 4, "raman_active": false, "kinetic_energy": "O 87%", "motion": "bends SiO₄ groups"}, {"frequency_cm-1": 382, "symmetry": "Ag", "relative_intensity": null, "raman_active": true, "kinetic_energy": "Li 76%, O 20%"}, {"frequency_cm-1": 388, "symmetry": "Ag", "relative_intensity": null, "raman_active": true, "kinetic_energy": "O 61%, Li 39%", "motion": "bends SiO₄ groups"}, {"frequency_cm-1": 397, "symmetry": "Au", "relative_intensity": 9, "raman_active": false, "kinetic_energy": "Li 65%, O 27%"}, {"frequency_cm-1": 415, "symmetry": "Ag", "relative_intensity": null, "raman_active": true, "kinetic_energy": "Li 73%, O 24%"}, {"frequency_cm-1": 422, "symmetry": "Au", "relative_intensity": 23, "raman_active": false, "kinetic_energy": "O 67%, Li 31%", "motion": "bends SiO₄ groups"}, {"frequency_cm-1": 441, "symmetry": "Au", "relative_intensity": 12, "raman_active": false, "kinetic_energy": "Li 63%, O 26%"}, {"frequency_cm-1": 452, "symmetry": "Ag", "relative_intensity": null, "raman_active": true, "kinetic_energy": "O 53%, Li 36%", "motion": "bends SiO₄ groups"}, {"frequency_cm-1": 459, "symmetry": "Au", "relative_intensity": 26, "raman_active": false, "kinetic_energy": "O 50%, Li 40%", "motion": "bends SiO₄ groups"}, {"frequency_cm-1": 473, "symmetry": "Au", "relative_intensity": 13, "raman_active": false, "kinetic_energy": "O 57%, Li 29%", "motion": "bends SiO₄ groups"}, {"frequency_cm-1": 475, "symmetry": "Ag", "relative_intensity": null, "raman_active": true, "kinetic_energy": "Li 55%, O 35%"}, {"frequency_cm-1": 494, "symmetry": "Au", "relative_intensity": 63, "raman_active": false, "kinetic_energy": "Li 60%, O 35%"}, {"frequency_cm-1": 516, "symmetry": "Ag", "relative_intensity": null, "raman_active": true, "kinetic_energy": "O 64%, Li 19%, Si 17%", "motion": "bends SiO₄ groups"}, {"frequency_cm-1": 536, "symmetry": "Au", "relative_intensity": 34, "raman_active": false, "kinetic_energy": "Li 56%, O 33%"}, {"frequency_cm-1": 542, "symmetry": "Ag", "relative_intensity": null, "raman_active": true, "kinetic_energy": "O 70%, Li 19%", "motion": "bends SiO₄ groups"}, {"frequency_cm-1": 567, "symmetry": "Au", "relative_intensity": 7, "raman_active": false, "kinetic_energy": "Li 51%, O 38%"}, {"frequency_cm-1": 592, "symmetry": "Au", "relative_intensity": 39, "raman_active": false, "kinetic_energy": "Li 60%, O 33%"}, {"frequency_cm-1": 599, "symmetry": "Ag", "relative_intensity": null, "raman_active": true, "kinetic_energy": "Li 78%, O 18%"}, {"frequency_cm-1": 643, "symmetry": "Ag", "relative_intensity": null, "raman_active": true, "kinetic_energy": "Li 75%, O 20%"}, {"frequency_cm-1": 803, "symmetry": "Au", "relative_intensity": 51, "raman_active": false, "kinetic_energy": "O 81%, Si 17%", "motion": "stretches Si–O"}, {"frequency_cm-1": 808, "symmetry": "Ag", "relative_intensity": null, "raman_active": true, "kinetic_energy": "O 92%", "motion": "stretches Si–O"}, {"frequency_cm-1": 814, "symmetry": "Au", "relative_intensity": 100, "raman_active": false, "kinetic_energy": "O 64%, Si 34%", "motion": "stretches Si–O antisymmetrically"}, {"frequency_cm-1": 833, "symmetry": "Ag", "relative_intensity": null, "raman_active": true, "kinetic_energy": "O 60%, Si 38%", "motion": "stretches Si–O antisymmetrically"}, {"frequency_cm-1": 875, "symmetry": "Ag", "relative_intensity": null, "raman_active": true, "kinetic_energy": "O 54%, Si 45%", "motion": "stretches Si–O antisymmetrically"}, {"frequency_cm-1": 877, "symmetry": "Au", "relative_intensity": 95, "raman_active": false, "kinetic_energy": "O 57%, Si 42%", "motion": "stretches Si–O antisymmetrically"}, {"frequency_cm-1": 937, "symmetry": "Au", "relative_intensity": 100, "raman_active": false, "kinetic_energy": "O 53%, Si 46%", "motion": "stretches Si–O antisymmetrically"}, {"frequency_cm-1": 972, "symmetry": "Ag", "relative_intensity": null, "raman_active": true, "kinetic_energy": "O 52%, Si 48%", "motion": "stretches Si–O antisymmetrically"}]}, "structure": {"cell": {"a": 5.458, "b": 5.634, "c": 8.672, "alpha": 83.65, "beta": 74.92, "gamma": 85.94}, "sites": [["Rb", "2i", 0.025, 0.1521, 0.2651], ["Rb", "2i", 0.2911, 0.7256, 0.0205], ["Li", "2i", 0.1971, 0.593, 0.4197], ["Li", "2i", 0.4287, 0.1857, 0.4387], ["Si", "2i", 0.3535, 0.3137, 0.72], ["O", "2i", 0.1398, 0.3581, 0.6128], ["O", "2i", 0.2298, 0.2057, 0.9023], ["O", "2i", 0.4196, 0.8663, 0.3807], ["O", "2i", 0.4994, 0.5598, 0.7191]], "relaxed_in": "r²SCAN", "starting_structure": "a calculated one from the Materials Project"}, "ground_state": {"method": "r²SCAN", "program": "dft", "energy_above_hull_meV_per_atom": 0, "magnetic_order": "none"}, "notes_on_the_results": {"notes": ["The second strongest line, at 937 cm⁻¹, is 100% as strong as the strongest, so a small error could make them change places.", "The Born charges, as means over directions and each element's atoms, are 1.23 for Rb, 0.97 for Li, 2.68 for Si and −1.77 for O. A line's dipole needn't follow from the mean Born charges, since their principal values run from −2.38 to −1.42 for O."]}, "run_times": {"this_property": ["r²SCAN DFPT Γ-point phonons, permittivity and Born charges with their ground state (18 atoms, 36 k-points, further k-points of its own for the field's response): 1.7 min on 4 vCPUs (Intel Xeon 6975P-C)."]}}